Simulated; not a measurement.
{"formula": "Sr2CuAl", "space_group": "Amm2", "property": "plasma frequency and Fermi velocity", "method": {"name": "r²SCAN", "program": "The DFT code and BoltzTraP2 26.3.1", "known_error": "In our tests on 28 metals, its plasma frequencies missed the measured ones by 13% in the median and were mostly too high, most of all in the magnets Fe and FeSn, at 1.7 and 2.6 times the measured."}, "notes": ["BoltzTraP2 interpolated the bands from 1680 irreducible k-points. The sums over the Fermi surface are at 300 K, without spin–orbit coupling. The plasma frequency is Drude's, unscreened. All electrons are taken to have one mean free path λ, which isn't calculated. Correlations that make electrons heavier are left out.", "These are the figures of the magnetic order that is given, and can change much with that order."], "values": {"plasma_frequency_eV": 3.01, "rms_fermi_velocity_1e5_m_per_s": 4.99, "resistivity_times_mean_free_path_1e-16_ohm_m2": 29.3, "lowest_plasma_frequency_eV": 1.62, "highest_plasma_frequency_eV": 4.67, "resistivity_times_mean_free_path_along_best_axis_1e-16_ohm_m2": 13.2, "resistivity_times_mean_free_path_along_worst_axis_1e-16_ohm_m2": 80.8}, "structure": {"cell": {"a": 4.483, "b": 5.046, "c": 10.965}, "sites": [["Sr", "2a", 0, 0, 0], ["Sr", "2b", 0.5, 0, 0.2929], ["Cu", "2a", 0, 0, 0.6919], ["Al", "2b", 0.5, 0, 0.6051]], "relaxed_in": "r²SCAN", "starting_structure": "a calculated one from the Alexandria database"}, "ground_state": {"method": "r²SCAN", "program": "dft", "energy_above_hull_meV_per_atom": null, "magnetic_order": "antiferromagnetic"}, "notes_on_the_results": {"notes": ["The plasma frequency is 4.67 eV along a, 1.65 along b and 1.62 along c, with a root mean square of 3.01. On their own k-mesh, these sums have 0.43 states per eV and atom at the Fermi level.", "The resistivity times λ is 13.2 × 10⁻¹⁶ Ω m² along a, 69.5 along b and 80.8 along c, with a harmonic mean of 29.3.", "The remaining notes are on the crystal's structure and ground state.", "The spin density's absolute value adds up to 0.73 μB per formula unit, and the moments within atomic spheres, without their signs, to 0.08. Before it's relaxed, this state lies 2.4 meV per atom below the one without spin, and 2.5 on a finer k-mesh. DFT often gives a metal weak moments that the real one lacks, so this one's may not be real.", "The energy above the hull has no value, since the competing phases weren't searched for spins that no one atom holds, which could lower them too. Another structure of this formula, one from Alexandria in space group R3m, lies 30 meV per atom below the crystal's state without spin."]}, "run_times": {"this_property": ["r²SCAN single point with band energies, 2 runs (8 atoms, 880 k-points, spin-polarised): 5.5 min (bands at 91 k-points) and 12 min (bands at 248 k-points) on 4 vCPUs (Intel Xeon).", "r²SCAN single point with band energies, 6 runs (8 atoms, 880 k-points, spin-polarised): from 1.9 min (bands at 320 k-points) to 5.1 min (bands at 608 k-points) on 16 vCPUs (Intel Xeon), summing to 19 min.", "BoltzTraP2, band interpolation and Boltzmann transport, 4 runs (8 atoms, 12 bands): from 7 s (91 irreducible k-points) to 28 s (1,680 irreducible k-points) on 4 vCPUs (AMD EPYC), summing to 50 s.", "Together these used 6.4 vCPU-hours."]}}